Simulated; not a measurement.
{"material": "amorphous Zr₂Al₂O₇", "nominal_atomic_percent": {"Al": 18.18, "O": 63.64, "Zr": 18.18}, "how_its_cells_were_made": "The learned potential PET-MAD-S 1.6 cooled 6 melts of about 99 atoms (starting temperature 3500 to 3900 K) at 78 to 86 K/ps, with its pressure corrected to DFT's, to 45% of their starting temperature, and then to 300 K in a few ps. VASP, in r²SCAN+rVV10 without spin, then relaxed each glass's atoms and volume at 0 K. Springs kept the hot anions from pairing. So fast a quench leaves more disorder than a real glass has, and the composition may really crystallise or unmix.", "cell": "Number 4 of 6. One cell's values scatter about the glass's.", "atoms_in_the_cell": {"Al": 18, "O": 63, "Zr": 18}, "structure": {"method": "A learned potential's quench, last relaxed in r²SCAN+rVV10 by our DFT code.", "cubic_cell_side_angstrom": 10.41, "positions_angstrom": {"Al": [[1.78, 6.86, 10.21], [7.99, 7.33, 7.86], [10.33, 4.13, 8.97], [6.54, 4.81, 7.0], [4.54, 2.42, 4.66], [4.92, 9.94, 4.55], [1.27, 4.86, 5.94], [3.66, 4.52, 8.19], [4.9, 3.68, 0.81], [9.93, 8.22, 5.38], [6.74, 8.82, 10.29], [5.45, 2.21, 8.73], [1.77, 2.16, 6.19], [2.24, 8.14, 6.23], [2.47, 8.4, 3.29], [3.71, 0.36, 7.15], [9.2, 3.36, 6.5], [0.43, 6.53, 7.88]], "O": [[5.56, 1.11, 4.05], [5.1, 10.19, 1.49], [0.87, 7.93, 9.03], [3.48, 6.99, 3.11], [1.19, 5.51, 9.25], [2.98, 1.45, 1.01], [0.59, 5.29, 4.21], [0.58, 2.91, 10.15], [3.24, 2.54, 3.5], [3.63, 3.6, 9.73], [7.27, 0.01, 0.13], [6.5, 7.64, 1.21], [3.8, 7.68, 5.62], [1.89, 10.23, 9.85], [5.82, 5.19, 0.36], [3.05, 9.14, 7.52], [5.78, 6.22, 6.26], [6.03, 3.21, 2.32], [5.93, 5.91, 3.24], [9.16, 4.77, 10.16], [5.25, 8.82, 9.33], [5.18, 10.09, 6.34], [0.78, 2.62, 2.66], [6.92, 8.49, 7.15], [0.79, 9.12, 6.3], [9.91, 0.0, 9.97], [1.64, 1.15, 7.68], [10.19, 4.92, 7.31], [0.76, 5.0, 1.7], [0.97, 7.38, 1.27], [8.04, 7.8, 9.58], [0.39, 3.19, 5.67], [3.4, 7.51, 0.29], [3.22, 9.8, 4.13], [8.52, 1.73, 5.77], [8.37, 2.21, 0.77], [7.81, 4.3, 5.85], [5.79, 2.35, 0.02], [8.69, 2.99, 3.33], [2.33, 9.44, 1.84], [9.12, 8.22, 1.81], [5.32, 3.74, 7.77], [8.85, 7.22, 4.28], [1.57, 6.56, 6.55], [3.72, 4.69, 1.78], [9.22, 2.83, 8.22], [7.95, 0.29, 2.91], [8.45, 5.3, 2.13], [3.55, 1.73, 6.0], [4.11, 1.02, 8.75], [9.49, 7.43, 7.03], [2.3, 3.78, 7.26], [8.82, 9.64, 4.99], [2.87, 4.78, 4.9], [5.42, 3.92, 4.91], [6.81, 1.34, 8.02], [3.98, 6.24, 8.21], [9.0, 10.29, 7.74], [0.92, 8.0, 4.03], [0.19, 0.2, 2.53], [5.98, 8.67, 4.05], [7.33, 5.75, 8.33], [1.15, 1.04, 4.81]], "Zr": [[9.68, 3.56, 1.5], [7.65, 5.97, 0.12], [10.21, 6.53, 2.8], [4.73, 6.55, 1.55], [2.14, 0.91, 2.94], [2.29, 2.01, 9.67], [9.61, 1.3, 4.1], [3.75, 9.71, 0.16], [4.91, 7.84, 7.44], [8.45, 1.27, 9.39], [0.6, 9.83, 8.21], [4.51, 5.95, 4.72], [6.56, 1.24, 1.77], [7.46, 0.06, 6.51], [2.07, 4.22, 3.04], [7.77, 8.69, 3.31], [0.28, 9.33, 1.04], [7.13, 4.28, 3.71]]}}, "density": {"method": "The volume that VASP's r²SCAN+rVV10 gave after the learned potential's quench.", "known_error": "It was 4% from the measured density (root mean square) in 45 oxide glasses and dense films.", "g_per_cm3": 4.62}, "thermal_conductivity": {"method": "Calculated by the harmonic theory of Allen and Feldman, in r²SCAN+rVV10 without spin, by our plane-wave PAW DFT code. That relaxed the cell's atoms again at its volume, to 0.003 eV/Å, and found its force constants by perturbation theory, at 500 eV and Γ. They were interpolated to 4×4×4 wavevectors, with the long-ranged forces of the Born charges. A mode's diffusivity sums its couplings to the others by the heat flux, and we gave that sum's delta function a Gaussian's standard deviation of 1.3 meV, which is four spacings of the lower half of the modes. The modes have Bose–Einstein statistics, and the structure is frozen at every temperature. Anharmonicity, the long free paths of sound waves, any electrons' heat and a film's interfaces are left out.", "known_error": "It usually reads low, and it failed its check on films. For about 55 bulk oxide glasses at room temperature, it gave a median 0.8 of the measured value, and 0.65 to 1.1 for eight in ten. About a quarter of those were measured as diffusivities, which we multiplied by our own heat capacities. For 19 oxide and nitride films the median was 0.8 too, but that range was 0.5 to 1.6, and it predicted the changes between one laboratory's films no better than assuming none. In–Zn and In–Ga–Zn oxides read 0.45 to 0.75, and no oxide of Hf or Zr could be checked. Other temperatures are nearly unchecked, and the cold values can be much lower still, as Si₃N₄'s was at 100 K.", "at_300_k_w_per_m_k": 1.14, "along_x_y_and_z_at_300_k_w_per_m_k": [1.12, 1.16, 1.15], "by_temperature_w_per_m_k": {"100 K": 0.488, "150 K": 0.73, "200 K": 0.912, "250 K": 1.05, "300 K": 1.14, "400 K": 1.27, "500 K": 1.34, "600 K": 1.38}}, "dielectric_response": {"method": "Perturbation theory in r²SCAN+rVV10 by our DFT code, on a shifted 2×2×2 mesh, with the ions' part from the harmonic modes at Γ. One soft mode can dominate that part in a cell.", "known_error": "These weren't themselves checked against measurements. In 356 oxide cells both constants were a median 2% above those of a method in VASP, whose static constant erred by about 25% against measured oxides. That one was 1.6 to 1.8 times too high for five of nine films with much La or Zr, and only 0.4 to 0.6 of the four highest measured constants, those of Nb₂O₅, SrTa₂O₆, LaLuO₃ and a bismuth borate.", "electronic_dielectric_constant": 3.93, "static_dielectric_constant": 17.8, "mean_born_charges_e": {"Al": 3.0, "O": -2.26, "Zr": 4.93}}, "run_times": ["r²SCAN+rVV10 relaxation, perturbation theory with a field and Allen–Feldman sums in our DFT code (99 atoms): 390 s on 16 vCPUs (AMD EPYC)."]}